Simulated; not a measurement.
{"formula": "PbTe", "space_group": "Fm-3m", "property": "orbital make-up of the electronic states", "method": {"name": "r²SCAN+rVV10, with Löwdin's projections of the states", "program": "our DFT code", "known_error": "In our tests on 61 crystals, our DFT code and VASP agreed within 0.05 eV on a centre and 1 point on a share nine times in ten, but another choice of orbitals often changes a share by 10 to 60% of itself, and typically moves a centre by 0.1 eV, or by 0.3 for an early metal's d and 0.7 for a metal's p."}, "notes": ["Our DFT code projects the states on free atoms' orbitals, made orthogonal by Löwdin's method, and our own script averages over energy, so counts and shares are approximate.", "A shell's centre is the mean energy of the middle 80% of its filled states, over all its element's atoms, and its marks are the means around their 10% and 90% points. Its count includes its share of the bonds, so a formally empty shell has one too.", "Energies are from the valence-band top, and states are counted down to −17 eV. A shell may have gaps between its marks, so its centre is a mean and needn't be a level. Weight in a distant band can pull a mark far out, and the centre too.", "The shares of the highest filled and the lowest empty state are means over any states that are degenerate with them. Those within 0.3 eV can differ, since a flatter band nearby can outweigh that state.", "The rest of the states lies in shells that aren't named, such as most elements' outer s, or in no orbital, as between the atoms.", "These states are calculated without spin–orbit coupling, which would split Pb 6p and Te 5p, and could mix or swap the make-up of the band edges.", "The remaining notes are on the crystal's structure and ground state.", "The ground state's two gaps alone don't show whether spin–orbit coupling has inverted the bands.", "Without spin–orbit coupling, the gap in r²SCAN+rVV10 of a compound of Pb, Bi or Po can be far wider than the real one, as it is in PbTe and Bi₂Te₃.", "With spin–orbit coupling a gap in r²SCAN+rVV10 is usually too narrow, unless the bands are inverted, so it needn't be nearer the real one than the gap without."], "values": {"filled_shells": {"Pb 6s": {"electrons_per_atom": 1.9, "centre_eV": -7.61, "lower_mark_eV": -10.0, "upper_mark_eV": -2.3}, "Pb 6p": {"electrons_per_atom": 1.8, "centre_eV": null, "lower_mark_eV": null, "upper_mark_eV": -1.2}, "Te 5s": {"electrons_per_atom": 1.8, "centre_eV": -10.69, "lower_mark_eV": -11.7, "upper_mark_eV": -7.4}, "Te 5p": {"electrons_per_atom": 4.4, "centre_eV": -2.04, "lower_mark_eV": -5.1, "upper_mark_eV": -0.6}}, "shares_within_0.3_eV_of_the_valence_band_top_percent": {"Te 5p": 71, "Pb 6s": 20, "Pb 6p": 6, "Te 5s": 1, "the rest": 2}, "shares_within_0.3_eV_of_the_conduction_band_bottom_percent": {"Pb 6p": 72, "Te 5s": 18, "Te 5p": 5, "Pb 6s": 1, "the rest": 4}, "shares_of_the_highest_filled_state_percent": {"Te 5p": 72, "Pb 6s": 26, "the rest": 2}, "shares_of_the_lowest_empty_state_percent": {"Pb 6p": 73, "Te 5s": 22, "the rest": 4}}, "structure": {"cell": {"a": 6.49}, "sites": [["Pb", "4a", 0, 0, 0], ["Te", "4b", 0.5, 0.5, 0.5]], "relaxed_in": "r²SCAN+rVV10", "starting_structure": "a calculated one from the Materials Project"}, "ground_state": {"method": "r²SCAN+rVV10", "program": "our DFT code", "energy_above_hull_meV_per_atom": 0, "magnetic_order": "none"}, "notes_on_the_results": {"notes": ["Part of Pb 6p lies far down, among the s bands, which pull its lower mark down to −10.2 eV, and can pull its centre too, which comes out at −3.31 eV, so neither is given as a value.", "The remaining notes are on the crystal's structure and ground state.", "The crystal's relaxation began in space group Pnma with 8 atoms in the primitive cell, and ended within 0.03 Å of the higher symmetry of space group Fm-3m."]}, "run_times": {"this_property": ["Our DFT code, r²SCAN+rVV10 single point with density of states (2 atoms, 8×8×8 k-mesh, 17×17×17 k-mesh for the density of states): 6 s on 4 vCPUs (AMD EPYC)."]}}